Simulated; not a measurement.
{"formula": "SrFe12O19", "space_group": "P6_3/mmc", "property": "the optical frequencies, with the atoms that move in each", "method": {"name": "lattice dynamics at Γ, starting from the crystal as relaxed in revPBE+D3", "program": "our DFT code", "run_in": "revPBE+D3", "as_run": ["Our DFT code calculated the vibrations at Γ by perturbation theory in revPBE+D3, for the relaxed crystal, in its magnetic order."], "in_general": "The harmonic frequencies at the zone centre of the primitive cell are calculated in the ground state's own method and magnetic order, for a metal or an insulator. They leave out the longitudinal shift, anharmonicity and the rest of the zone, so they can't show that a crystal is stable. Against 15 or more crystals' measurements, r²SCAN's and HSE06's highest frequency was typically 2 or 3% off, more if soft. Our DFT code gives the force constants, or VASP the forces on displaced atoms, from which our own scripts take them. The scripts impose the crystal's symmetry and the acoustic sum rule, and find the modes.", "caveats": ["The ground state's runs didn't search the filling of the open d or f shell, so a state of lower energy, perhaps with a gap, may have been missed."]}, "notes": ["Our DFT code calculated the vibrations at Γ by perturbation theory in revPBE+D3, for the relaxed crystal, in its magnetic order."], "caution": "Some of these results are doubtful; see the notes after them.", "values": {"lowest_optical_vibration_at_Γ_in_cm⁻¹": 41, "highest_vibration_at_Γ_without_the_longitudinal_shift_in_cm⁻¹": 617}, "structure": {"cell": {"a": 5.845, "c": 23.003}, "sites": [["Sr", "2c", "1/3", "2/3", 0.25], ["Fe", "2a", 0, 0, 0], ["Fe", "2b", 0, 0, 0.25], ["Fe", "4f", "1/3", "2/3", 0.5262], ["Fe", "4f", "1/3", "2/3", 0.6908], ["Fe", "12k", 0.1691, 0.3382, 0.1093], ["O", "4e", 0, 0, 0.1541], ["O", "4f", "1/3", "2/3", 0.0554], ["O", "6h", 0.8171, 0.6342, 0.25], ["O", "12k", 0.1588, 0.3176, 0.5526], ["O", "12k", 0.499, 0.998, 0.1528]], "relaxed_in": "revPBE+D3", "starting_structure": "a measured one from the Crystallography Open Database"}, "notes_on_the_results": {"notes": ["Optical vibrations at Γ in cm⁻¹, each with the element that has the largest share of its kinetic energy: 41 (×2, 70% Fe), 47 (×2, 49% Fe), 71 (×2, 85% Sr), 75 (×2, 73% Fe), 78 (×2, 64% Sr), 78 (81% Fe), 80 (67% Fe), 82 (54% O), 82 (54% O), 87 (69% Fe), 92 (70% Sr), 106 (×2, 77% Fe), 107 (95% Fe), 107 (95% Fe), 108 (56% Sr), 115 (×2, 86% Fe), 127 (50% O), 127 (50% O), 131 (69% Fe), 139 (×2, 61% Fe), 145 (×2, 69% Fe), 147 (×2, 87% Fe), 153 (×2, 84% Fe), 153 (×2, 91% Fe), 156 (×2, 90% Fe), 165 (×2, 91% Fe), 167 (×2, 92% Fe), 178 (76% Fe), 183 (89% Fe), 186 (×2, 69% Fe), 187 (91% Fe), 191 (×2, 51% O), 194 (×2, 73% Fe), 197 (81% Fe), 197 (×2, 61% O), 199 (85% Fe), 204 (80% Fe), 211 (×2, 65% Fe), 215 (×2, 54% O), 220 (×2, 78% O), 240 (×2, 66% Fe), 241 (×2, 67% O), 243 (75% Fe), 245 (100% O), 245 (100% O), 245 (×2, 86% O), 251 (×2, 90% O), 252 (×2, 93% O), 254 (×2, 53% O), 267 (64% O), 275 (83% Fe), 275 (×2, 74% Fe), 282 (100% O), 282 (100% O), 291 (70% Fe), 299 (×2, 72% Fe), 300 (57% O), 300 (×2, 53% O), 307 (78% Fe), 310 (70% Fe), 311 (×2, 58% O), 312 (74% Fe), 321 (60% O), 322 (60% Fe), 324 (×2, 85% Fe), 328 (×2, 88% O), 328 (56% O), 331 (×2, 79% O), 332 (×2, 96% O), 337 (×2, 55% Fe), 339 (53% Fe), 340 (×2, 77% Fe), 344 (×2, 90% O), 354 (×2, 91% O), 362 (×2, 91% O), 365 (×2, 88% O), 365 (67% O), 366 (×2, 89% O), 366 (×2, 88% O), 366 (×2, 88% O), 387 (66% O), 388 (59% O), 391 (95% O), 391 (95% O), 394 (95% O), 394 (95% O), 398 (73% O), 400 (69% O), 407 (×2, 92% O), 407 (×2, 93% O), 408 (×2, 87% O), 409 (×2, 89% O), 414 (65% O), 425 (81% O), 440 (80% O), 454 (92% O), 464 (86% O), 473 (90% O), 485 (×2, 90% O), 487 (×2, 95% O), 489 (×2, 90% O), 493 (×2, 95% O), 509 (×2, 89% O), 512 (×2, 90% O), 520 (88% O), 524 (89% O), 529 (87% O), 533 (×2, 85% O), 533 (87% O), 535 (×2, 87% O), 535 (×2, 87% O), 542 (×2, 88% O), 546 (×2, 95% O), 549 (×2, 93% O), 566 (×2, 86% O), 566 (×2, 86% O), 577 (92% O), 583 (92% O), 586 (95% O), 587 (95% O), 607 (97% O), 607 (96% O), 607 (97% O), 608 (97% O), 616 (97% O), 617 (97% O).", "Each element's frequency in cm⁻¹, if one of its atoms moved in every primitive cell, all in step, with the other atoms held, as a root mean square over sites and directions: Sr 92, Fe 254 and O 408. The root mean square of all the frequencies at Γ, with the three acoustic ones as zero, is 351 cm⁻¹."], "on_the_method": {"caveats": ["D3's coefficients change steeply with this crystal's size, which may have given it a false cell, energy, modulus or magnetic order."]}}, "run_times": {"this_calculation": ["Our DFT code, revPBE+D3 DFPT Γ-point phonons with their ground state (64 atoms, 243 k-points, spin-polarised): 16 h on 32 vCPUs (AMD EPYC)."]}}